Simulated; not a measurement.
{"formula": "ZnInGaSe2S2", "space_group": "C2", "property": "effective masses", "method": {"name": "r²SCAN without spin–orbit coupling or phonons, as the bare bands' conductivity masses, averaged over each edge's carriers at 300 K", "program": "The DFT code and BoltzTraP2 26.3.1", "known_error": "In our tests against HSE06 with spin–orbit coupling, r²SCAN's mean masses were 8% off for the electrons of 12 semiconductors and 13% off for the holes of nine, which were mostly too light."}, "notes": ["A carrier's mass is the harmonic mean over directions.", "The distance to the next band is the least at one k-point, among the states within 0.1 eV of the edge.", "Spin–orbit coupling on its heavy atoms can change the masses markedly.", "The remaining notes are on the crystal's structure and ground state.", "The gap in r²SCAN is typically 20 to 30% too narrow, by our tests."], "values": {"electron_mass_mₑ": 0.21, "electron_masses_by_direction_mₑ": {"at 5° from the normal to the ab plane": 0.19, "at 5° from a": 0.2, "along b": 0.25}, "electron_density_of_states_mass_mₑ": 0.2, "effective_density_of_conduction_states_at_300_K_per_cm3": 2.3e+18, "conduction_bottom_at": "Γ", "distance_to_the_next_conduction_band_eV": 1.38, "hole_mass_mₑ": 0.86, "hole_masses_by_direction_mₑ": {"at 3° from a": 0.43, "along b": 1.1, "at 3° from the normal to the ab plane": 3.4}, "hole_density_of_states_mass_mₑ": 1.2, "effective_density_of_valence_states_at_300_K_per_cm3": 3.2e+19, "valence_top_at": "Γ", "distance_to_the_next_valence_band_eV": 0.04}, "structure": {"cell": {"a": 7.875, "b": 10.731, "c": 5.643, "beta": 134.23}, "sites": [["Zn", "2a", 0, 0, 0], ["In", "2a", 0, 0.5042, 0], ["Ga", "2b", 0, 0.7602, 0.5], ["Se", "4c", 0.2279, 0.1433, 0.4767], ["S", "4c", 0.2326, 0.8715, 0.9844]], "relaxed_in": "r²SCAN", "starting_structure": "a calculated one from the Open Quantum Materials Database"}, "ground_state": {"method": "r²SCAN", "program": "dft", "energy_above_hull_meV_per_atom": 18, "magnetic_order": "none"}, "run_times": {"this_property": ["r²SCAN single point with band energies (7 atoms, 60 k-points, bands at 94 k-points): 21 s on 4 vCPUs (AMD EPYC).", "r²SCAN single point with band energies, 4 runs (7 atoms, 60 k-points): from 15 s (bands at 320 k-points) to 24 s (bands at 265 k-points) on 16 vCPUs (AMD EPYC), summing to 74 s.", "BoltzTraP2, band interpolation and Boltzmann transport (7 atoms, 4 bands, 626 irreducible k-points): 7 s on 4 vCPUs (Intel Xeon).", "Together these used 22 vCPU-minutes."]}}